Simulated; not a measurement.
{"series": "Al(CH3CH(CH2)CH3)(Cp)* → Al(Cp)* + CH3CH(CH2)CH3* (CH3CH(CH2)CH3 is isobutyl, C4H9) (Cp is cyclopentadienyl, C5H5), on the clean faces of conductors", "what_changes": "the face", "about": "These values are gathered from the members' own records, and the series may have further members that aren't given here. A pair of members is compared in the methods that have both. The methods disagree on it if two put it in opposite orders, each by more than any stated margin, and it's otherwise too close to tell if one is within that margin. Signs are counted likewise. A percentage is null where the mean size is within the margin. Agreement between methods doesn't show that they're right.", "quantities": [{"quantity": "the reaction's energy, in eV", "methods_and_checks": ["Plane-wave PAW DFT. rev-vdW-DF2 made the structures and vibrations, from starts that learned potentials proposed, and r²SCAN+rVV10, optB88-vdW and RPBE are single points on those structures. optB88-vdW is close kin to rev-vdW-DF2, so their agreement shows little, and RPBE has no dispersion, so it binds large fragments too weakly. A star marks what is adsorbed. Each fragment is alone in its cell on a clean face, where a film that grows is crowded and rough. Energies are electronic, with no zero-point energy unless they say so. Against 9 binding energies of H, O and small molecules on Ru, Rh and Ir, derived from measurements, the mean absolute error was 0.33 eV (29% of the mean size) in rev-vdW-DF2, 0.49 (43%) in r²SCAN+rVV10, 0.33 (29%) in optB88-vdW and 0.29 (25%) in RPBE. In rev-vdW-DF2, all of them were too strong. RPBE's error is mostly that of NH₃ and two alkanes, which it binds too weakly or not at all. In rev-vdW-DF2, 7 differences between them of over 0.2 eV (0.61 on average) were 25% off, and 100% had the right sign. So rev-vdW-DF2 missed our pass mark (0.2 eV and 25%, with differences under 50% off and 85% right in sign). Trends between faces are barely tested. No measured case had a halogen, a precursor or a large ligand, or was on Mo or a compound. In all 26 whole reactions that were checked against tabulated enthalpies (of metal halides, carbonyls and RuO₄), all four methods put the way from the gaseous precursor to the film too far uphill, by a mean 1.6 to 1.9 eV a molecule (47% to 57% of the mean size). Their spread doesn't show this error, and how it's shared among the steps is unknown."], "members": [{"member": "Al₃Sc(111)", "rev-vdW-DF2": -0.05, "r²SCAN+rVV10": -0.22, "optB88-vdW": 0.05, "RPBE": -0.31}, {"member": "Al₃Ta(110)", "rev-vdW-DF2": 0.17, "r²SCAN+rVV10": 0.28, "optB88-vdW": 0.15, "RPBE": 0.0}, {"member": "Al₃Ti(110)", "rev-vdW-DF2": 0.06, "r²SCAN+rVV10": 0.0, "optB88-vdW": 0.07, "RPBE": -0.29}, {"member": "CoAl(110)", "note": "Al(CH3CH(CH2)CH3)(Cp)* had the program's warning on its electronic state: unconfirmed nonmagnetic state. Al(CH3CH(CH2)CH3)(Cp)* has a ring that lies on the slab, and holds its Al by only one carbon, so it's well on the way to splitting.", "rev-vdW-DF2": 0.33, "r²SCAN+rVV10": 0.36, "optB88-vdW": 0.29, "RPBE": -0.07}, {"member": "D0₂₃-ZrAl₃(110)", "rev-vdW-DF2": -0.1, "r²SCAN+rVV10": -0.14, "optB88-vdW": -0.06, "RPBE": -0.41}, {"member": "IrAl(110)", "note": "Al(CH3CH(CH2)CH3)(Cp)* has a ring that lies on the slab, and holds its Al by only one carbon, so it's well on the way to splitting.", "rev-vdW-DF2": 0.34, "r²SCAN+rVV10": 0.43, "optB88-vdW": 0.19, "RPBE": -0.09}, {"member": "NiAl(100)", "note": "Al(CH3CH(CH2)CH3)(Cp)* has a ring that lies on the slab, and holds its Al by only one carbon, so it's well on the way to splitting. Al(Cp)* has a ring that lies on the slab, and holds its Al by only one carbon, so it's well on the way to splitting.", "rev-vdW-DF2": -0.35, "r²SCAN+rVV10": -0.39, "optB88-vdW": -0.33, "RPBE": -0.19}, {"member": "NiAl(110)", "rev-vdW-DF2": -0.07, "r²SCAN+rVV10": -0.28, "optB88-vdW": 0.03, "RPBE": -0.21}, {"member": "Ni₂Al₃(10-11)", "rev-vdW-DF2": -0.38, "r²SCAN+rVV10": -0.33, "optB88-vdW": -0.37, "RPBE": -1.03}, {"member": "RhAl(110)", "note": "Al(CH3CH(CH2)CH3)(Cp)* has a ring that lies on the slab, and holds its Al by only one carbon, so it's well on the way to splitting.", "rev-vdW-DF2": 0.15, "r²SCAN+rVV10": 0.21, "optB88-vdW": 0.04, "RPBE": -0.33}, {"member": "RuAl(100)", "rev-vdW-DF2": 0.47, "r²SCAN+rVV10": 0.68, "optB88-vdW": 0.4, "RPBE": -0.16}, {"member": "RuAl(110)", "note": "Al(CH3CH(CH2)CH3)(Cp)* has a ring that lies on the slab, and holds its Al by only one carbon, so it's well on the way to splitting. Al(Cp)* has a ring that lies on the slab, and holds its Al by only one carbon, so it's well on the way to splitting.", "rev-vdW-DF2": 0.05, "r²SCAN+rVV10": 0.0, "optB88-vdW": 0.21, "RPBE": 0.49}, {"member": "γ-TiAl(110)", "rev-vdW-DF2": 0.0, "r²SCAN+rVV10": -0.07, "optB88-vdW": 0.01, "RPBE": -0.36}, {"member": "η₂-CuAl(001)", "rev-vdW-DF2": -0.18, "r²SCAN+rVV10": 0.06, "optB88-vdW": -0.22, "RPBE": -0.55}, {"member": "θ-CuAl₂(001)", "rev-vdW-DF2": 0.01, "r²SCAN+rVV10": 0.04, "optB88-vdW": 0.05, "RPBE": -0.45}, {"member": "θ-CuAl₂(101)", "rev-vdW-DF2": -0.2, "r²SCAN+rVV10": -0.2, "optB88-vdW": -0.12, "RPBE": -0.56}], "agreement": {"margin": 0.05, "all methods but RPBE": {"on_each_member's_sign": {"agree": 8, "disagree": 1, "too_close_to_tell": 7}, "on_each_pair's_order": {"agree": 83, "disagree": 13, "too_close_to_tell": 24}}, "all methods": {"on_each_member's_sign": {"agree": 4, "disagree": 6, "too_close_to_tell": 6}, "on_each_pair's_order": {"agree": 64, "disagree": 37, "too_close_to_tell": 19}}, "r²SCAN+rVV10 against rev-vdW-DF2": {"on_each_member's_sign": {"agree": 10, "disagree": 1, "too_close_to_tell": 5}, "on_each_pair's_order": {"agree": 97, "disagree": 7, "too_close_to_tell": 16}, "mean_difference": 0.0112, "mean_absolute_difference_as_percent_of_the_mean_size": 50.2, "mean_absolute_difference_in_changes_between_members_as_percent_of_their_mean_size": 49.3}, "optB88-vdW against rev-vdW-DF2": {"on_each_member's_sign": {"agree": 10, "disagree": 0, "too_close_to_tell": 6}, "on_each_pair's_order": {"agree": 93, "disagree": 2, "too_close_to_tell": 25}, "mean_difference": 0.00875, "mean_absolute_difference_as_percent_of_the_mean_size": 34.4, "mean_absolute_difference_in_changes_between_members_as_percent_of_their_mean_size": 33.6}, "RPBE against rev-vdW-DF2": {"on_each_member's_sign": {"agree": 6, "disagree": 5, "too_close_to_tell": 5}, "on_each_pair's_order": {"agree": 75, "disagree": 23, "too_close_to_tell": 22}, "mean_difference": -0.298, "mean_absolute_difference_as_percent_of_the_mean_size": 205.2, "mean_absolute_difference_in_changes_between_members_as_percent_of_their_mean_size": 103.8}}}, {"quantity": "the barrier, as the rise from the reactants to the highest of them, the top and the products, in eV", "methods_and_checks": ["Plane-wave PAW DFT. rev-vdW-DF2 made the structures and vibrations, from starts that learned potentials proposed, and r²SCAN+rVV10, optB88-vdW and RPBE are single points on those structures. optB88-vdW is close kin to rev-vdW-DF2, so their agreement shows little, and RPBE has no dispersion, so it binds large fragments too weakly. A star marks what is adsorbed. Each fragment is alone in its cell on a clean face, where a film that grows is crowded and rough. Energies are electronic, with no zero-point energy unless they say so. Against 15 barriers of small molecules on Ru, Rh, Ir and NiAl, derived from measurements (three are those of functionals that match molecular beams, one of them RPBE), the mean absolute error was 0.41 eV (46% of the mean size) in rev-vdW-DF2, 0.50 (55%) in r²SCAN+rVV10, 0.35 (39%) in optB88-vdW and 0.16 (18%) in RPBE. On average rev-vdW-DF2 put the 7 from the gas 0.56 eV (77%) too low, the 5 splittings on the surface 0.29 eV (31%) too low and the 3 recombinations 0.28 eV (22%) too high. In rev-vdW-DF2, 29 differences between them of over 0.2 eV (0.87 on average) were 58% off, and 86% had the right sign. So rev-vdW-DF2 missed our pass mark (0.2 eV and 25%, with differences under 50% off and 85% right in sign). RPBE met it. Trends between faces are barely tested. No measured case had a halogen, a precursor or a large ligand, or was on Mo or a silicide. In all 26 whole reactions that were checked against tabulated enthalpies (of metal halides, carbonyls and RuO₄), all four methods put the way from the gaseous precursor to the film too far uphill, by a mean 1.6 to 1.9 eV a molecule (47% to 57% of the mean size). Their spread doesn't show this error, and how it's shared among the steps is unknown."], "members": [{"member": "Al₃Sc(111)", "rev-vdW-DF2": 0.67, "r²SCAN+rVV10": 0.65, "optB88-vdW": 0.73, "RPBE": 0.69}, {"member": "Al₃Ta(110)", "note": "The Al–C distance is already 2.62 Å in the minimum before this saddle, which is past what counts as a bond. ", "r²SCAN+rVV10": 0.51, "optB88-vdW": 0.48, "RPBE": 0.5}, {"member": "Al₃Ti(110)", "note": "On the lowest proposed path DFT found no saddle, and its start relaxed straight to the products.", "rev-vdW-DF2": 0.19, "r²SCAN+rVV10": 0.18, "optB88-vdW": 0.2, "RPBE": 0.14}, {"member": "CoAl(110)", "note": "Al(CH3CH(CH2)CH3)(Cp)* had the program's warning on its electronic state: unconfirmed nonmagnetic state. Al(CH3CH(CH2)CH3)(Cp)* has a ring that lies on the slab, and holds its Al by only one carbon, so it's well on the way to splitting. ", "r²SCAN+rVV10": 1.76, "optB88-vdW": 1.37, "RPBE": 1.24}, {"member": "D0₂₃-ZrAl₃(110)", "note": "On the lowest proposed path DFT found no saddle, and its start relaxed straight to the products.", "rev-vdW-DF2": 0.05, "r²SCAN+rVV10": 0.07, "optB88-vdW": 0.07, "RPBE": 0.01}, {"member": "IrAl(110)", "note": "On the lowest proposed path DFT found no saddle, and its start relaxed straight to the products. Al(CH3CH(CH2)CH3)(Cp)* has a ring that lies on the slab, and holds its Al by only one carbon, so it's well on the way to splitting. ", "r²SCAN+rVV10": 1.39, "optB88-vdW": 1.1, "RPBE": 1.09}, {"member": "NiAl(100)", "note": "Al(CH3CH(CH2)CH3)(Cp)* has a ring that lies on the slab, and holds its Al by only one carbon, so it's well on the way to splitting. Al(Cp)* has a ring that lies on the slab, and holds its Al by only one carbon, so it's well on the way to splitting.", "rev-vdW-DF2": 0.59, "optB88-vdW": 0.67, "RPBE": 0.86}, {"member": "NiAl(110)", "rev-vdW-DF2": 0.36, "r²SCAN+rVV10": 0.31, "optB88-vdW": 0.4, "RPBE": 0.45}, {"member": "Ni₂Al₃(10-11)", "rev-vdW-DF2": 0.53, "r²SCAN+rVV10": 0.57, "optB88-vdW": 0.55, "RPBE": 0.43}, {"member": "RhAl(110)", "note": "Al(CH3CH(CH2)CH3)(Cp)* has a ring that lies on the slab, and holds its Al by only one carbon, so it's well on the way to splitting.", "rev-vdW-DF2": 1.06, "r²SCAN+rVV10": 1.17, "optB88-vdW": 0.88, "RPBE": 0.86}, {"member": "RuAl(100)", "note": "On a rigid slab the saddle has no imaginary mode, so its lowest one is left out of the rates.", "rev-vdW-DF2": 0.74, "r²SCAN+rVV10": 0.76, "optB88-vdW": 0.68, "RPBE": 0.48}, {"member": "RuAl(110)", "note": "On the lowest proposed path DFT found no saddle, and its start relaxed straight to the products. Al(CH3CH(CH2)CH3)(Cp)* has a ring that lies on the slab, and holds its Al by only one carbon, so it's well on the way to splitting. Al(Cp)* has a ring that lies on the slab, and holds its Al by only one carbon, so it's well on the way to splitting. ", "rev-vdW-DF2": 0.74, "r²SCAN+rVV10": 0.77, "optB88-vdW": 0.84, "RPBE": 1.14}, {"member": "γ-TiAl(110)", "note": "On the lowest proposed path DFT found no saddle, and its start relaxed straight to the products.", "rev-vdW-DF2": 0.15, "r²SCAN+rVV10": 0.13, "optB88-vdW": 0.15, "RPBE": 0.09}, {"member": "η₂-CuAl(001)", "rev-vdW-DF2": 0.39, "r²SCAN+rVV10": 0.37, "optB88-vdW": 0.43, "RPBE": 0.36}, {"member": "θ-CuAl₂(001)", "rev-vdW-DF2": 0.41, "r²SCAN+rVV10": 0.5, "optB88-vdW": 0.37, "RPBE": 0.29}, {"member": "θ-CuAl₂(101)", "rev-vdW-DF2": 0.65, "r²SCAN+rVV10": 0.73, "optB88-vdW": 0.68, "RPBE": 0.56}]}]}